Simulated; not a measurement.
{"formula": "Sr5Pd2In", "space_group": "I4/mcm", "property": "Bader charges", "method": {"name": "r²SCAN, with Bader's analysis of the density", "program": "our DFT code", "known_error": "In our tests on over 100 crystals, our DFT code's and VASP's mean charges of an element differed by 0.01 e in the median, and by about 0.3 e at most, in perchlorates, where our DFT code's match a calculation with all the electrons."}, "notes": ["A Bader charge is not an oxidation state: in a salt it's usually smaller, and in an alloy it also counts how the atoms share the space.", "Our own script averages the atoms' charges, and gives any maximum of the density on a bond between two like atoms of a non-metal or metalloid to those atoms.", "Electrons between the atoms, as in an electride, count as an atom's unless the density has a maximum there."], "structure": {"cell": {"a": 8.375, "c": 15.43}, "sites": [["Sr", "4c", 0, 0, 0], ["Sr", "16l", 0.1702, 0.6702, 0.136], ["Pd", "8h", 0.3808, 0.8808, 0], ["In", "4a", 0, 0, 0.25]], "relaxed_in": "r²SCAN", "starting_structure": "a calculated one from the Alexandria database"}, "values": {"mean_charges_e": {"Sr": 1.21, "Pd": -1.74, "In": -2.55}, "mean_basin_volumes_Å3": {"Sr": 24.4, "Pd": 39.7, "In": 68.8}}, "ground_state": {"method": "r²SCAN", "program": "our DFT code", "energy_above_hull_meV_per_atom": 0, "magnetic_order": "none"}, "run_times": {"this_property": ["Our DFT code, r²SCAN single point with Bader charges (16 atoms, 200 k-points): 15 s on 16 vCPUs (AMD EPYC)."]}}